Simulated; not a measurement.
{"formula": "Ge4SeS3", "space_group": "P-1", "property": "point defect", "of": {"defect": "Se vacancy"}, "method": {"name": "DD-RSH-CAM supercell at one k-point, with the atoms relaxed from where r²SCAN+rVV10 left them after a search in PBEsol, and corrected for its size, with r²SCAN+rVV10's changes of energy in a larger supercell of 144 atoms", "program": "VASP 6.6.1, with our DFT code for the band gap and the permittivities, and pydefect 0.10.1 for the correction", "known_error": "Seven anion vacancies' levels were 0.2 eV from measured ones on average; those tests had no larger supercell and no relaxation in the hybrid."}, "notes": ["Charges from +2 to −2 were calculated, in a supercell of 64 atoms whose images lie 11.5 Å apart. There, at one mean-value k-point, away from Γ, VASP relaxed 14 defect structures with PBEsol, and then, with r²SCAN+rVV10, the best at each charge that the defect held. A relaxation stops, often at its first step in the second functional, once it is predicted to gain under 4 meV more in the first or 8 meV in the second, and that gain is counted. One that runs out of steps may have up to 50 meV left. The size correction (after Kumagai and Oba) uses a static permittivity of 17 to 21 by axis.", "Only the nearest neighbours are listed, so longer bonds may be left out.", "The remaining notes are on the crystal's structure and ground state.", "The gap in r²SCAN+rVV10 is typically 20 to 30% too narrow, by our tests."], "caution": "Some of these results are doubtful; see the notes after them.", "structure": {"cell": {"a": 5.772, "b": 5.772, "c": 11.264, "alpha": 101.97, "beta": 101.65, "gamma": 101.43}, "sites": [["Ge", "2i", 0.114, 0.2517, 0.117], ["Ge", "2i", 0.2436, 0.624, 0.6295], ["Ge", "2i", 0.2426, 0.8628, 0.3712], ["Ge", "2i", 0.3783, 0.2492, 0.8776], ["Se", "2i", 0.2989, 0.2984, 0.3498], ["S", "2i", 0.194, 0.2135, 0.6569], ["S", "2i", 0.2077, 0.6945, 0.1495], ["S", "2i", 0.2967, 0.8087, 0.8512]], "relaxed_in": "r²SCAN+rVV10", "starting_structure": "an ordered model of a disordered alloy, made by putting other elements into a structure from the Materials Project or the Crystallography Open Database and relaxing it with the learned potential PET-OMat"}, "values": {"host_band_gap_eV": 1.62, "stable_charges": [2, 0, -1, -2], "transition_levels": [{"charges": "+2/0", "above_valence_band_eV": 0.57, "below_conduction_band_eV": 1.05}, {"charges": "0/-1", "above_valence_band_eV": 1.06, "below_conduction_band_eV": 0.57}, {"charges": "-1/-2", "above_valence_band_eV": 1.11, "below_conduction_band_eV": 0.52}]}, "ground_state": {"method": "r²SCAN+rVV10", "program": "our DFT code", "energy_above_hull_meV_per_atom": 27, "magnetic_order": "none"}, "notes_on_the_results": {"notes": ["VASP then relaxed the perfect cell and five of the defect's structures in DD-RSH-CAM, on the same lattice but without dispersion forces. The perfect cell's atoms moved by up to 0.03 Å, which gained 0.09 eV, and the defect's structures were given the same moves beforehand. The valence-band top is the perfect cell's highest level, moved by r²SCAN's step from its k-point to the true top. The gap of 1.62 eV is DD-RSH-CAM's by our DFT code on r²SCAN's structure, plus the 0.03 eV by which relaxing widened it at the cell's k-point. DD-RSH-CAM's share of exact exchange falls from 100% at short range to 9% at long range, which is the inverse of the crystal's electronic permittivity, and is half way between at 0.4 Å.", "With r²SCAN+rVV10, VASP also relaxed the states that are stable or nearly so in a larger supercell, of 144 atoms whose images lie 15.3 Å apart, and corrected them likewise. That changed their energies by −0.05 eV at +2, −0.04 eV at +1, −0.08 eV at 0, −0.05 eV at −1 and 0.00 eV at −2. DD-RSH-CAM wasn't run in that cell, and its energies at those charges are given the same changes.", "As the Fermi level rises through the gap, the defect's charge goes from +2 to 0, then −1, then −2. (+2/0) lies 0.57 eV above the valence-band top and 1.05 eV below the conduction-band bottom. It takes more than one electron at once (negative U), and there the charge +1 lies 0.14 eV higher. (0/−1) lies 1.06 eV above the valence-band top and 0.57 eV below the conduction-band bottom. (−1/−2) lies 1.11 eV above the valence-band top and 0.52 eV below the conduction-band bottom.", "Counting from the valence-band top, the study from r²SCAN+rVV10's energies, in HSE06's gap of 1.6 eV, has (+2/0) at 0.43 eV; (0/−1) at 1.05 eV; (−1/−2) at 1.09 eV. That puts (+2/0) 1.20 eV, (0/−1) 0.58 eV and (−1/−2) 0.54 eV below HSE06's conduction-band bottom.", "At a charge of +2, its 3 nearest Ge (at first 2.53 Å away) move by 0.4 to 0.7 Å outwards. At a charge of 0, its 3 nearest Ge (at first 2.53 Å away) move by 0.3 to 0.5 Å inwards. At a charge of −1, with one unpaired electron and 43% of the atoms' spin on one Ge, one Ge atom nearby moves 1.8 Å towards the site, and then has 1 S at 2.44 Å and 2 Ge at 2.55 to 2.67 Å. At a charge of −2, one Ge atom nearby moves 1.8 Å towards the site, and then has 1 S at 2.56 Å and 2 Ge at 2.57 to 2.60 Å.", "The defect's own relaxation in DD-RSH-CAM gained 0.02 eV at +2, 0.02 eV at +1, 0.01 eV at 0, 0.03 eV at −1 and 0.02 eV at −2.", "The following capture's numbers are only for information, and aren't settled, since one of its two states isn't counted as stable. At a charge of +2 the defect can capture an electron from the conduction-band bottom, which frees 0.91 eV. The atoms then move, by 7.8 amu^½ Å in mass-weighted distance, and give 0.36 eV to phonons, so the emission peaks at 0.55 eV. Of that relaxation, 0.04 eV is the correction for the cell's size, mostly for the ions' polarisation beyond it. The motion and its forces are only those within the cell. By the forces that set off that motion, the phonons' mean energy is 12 meV, and so the Huang–Rhys factor is 31. That makes the band 0.15 eV wide at half its height in the cold, and 0.32 eV at 300 K. The two states' parabolas cross 0.21 eV up, which is the classical barrier to capture without light. Any error in DD-RSH-CAM's gap passes into these energies. This capture is at the level (+2/+1), 0.71 eV above the valence-band top and 0.91 eV below the conduction-band bottom. That isn't among the levels above, since the state at a charge of +1 misses being stable by 0.14 eV where it comes nearest. In that state, with one unpaired electron and 62% of the atoms' spin on two Ge, its 3 nearest Ge (at first 2.53 Å away) move by up to 0.7 Å outwards and 0.2 Å inwards.", "The charge −1 is stable by only 0.03 eV, which is within this method's error, so it may not be stable at all."]}, "run_times": {"this_property": ["Our DFT code, r²SCAN DFPT permittivity and Born charges with their ground state (16 atoms, 84 k-points, further k-points of its own for the field's response): 2.5 min on 16 vCPUs (AMD EPYC).", "Our DFT code, RPA@r²SCAN dielectric matrix at one q-point with its ground state (16 atoms, 4 k-points, 1,452 empty bands, 150 eV screening cutoff): 62 s on 16 vCPUs (AMD EPYC).", "Our DFT code, DD-RSH-CAM single point (16 atoms, 60 k-points): 3.0 min on 32 vCPUs (AMD EPYC).", "Our DFT code, DD-RSH-CAM's screened stand-in single point with band energies (16 atoms, 60 k-points, bands at 6 k-points): 7.3 min on 32 vCPUs (Intel Xeon).", "Our DFT code, r²SCAN single point, 2 runs (16 atoms): 17 s (32 k-points) and 72 s (120 k-points) on 4 vCPUs (Intel Xeon).", "Our DFT code, r²SCAN single point with band energies (16 atoms, 32 k-points, bands at 139 k-points): 3 s on one H100 GPU.", "Our DFT code, r²SCAN single point with band energies, 3 runs (16 atoms): from 23 s (32 k-points, bands at 15 k-points) to 30 s (64 k-points, bands at 4 k-points) on 4 vCPUs (Intel Xeon), summing to 81 s.", "Our DFT code, HSE06 single point with band energies (16 atoms, 60 k-points, bands at 6 k-points): 4.5 min on 32 vCPUs (AMD EPYC).", "Our DFT code, r²SCAN DFPT Γ-point phonons, permittivity and Born charges with their ground state (16 atoms, 84 k-points, further k-points of its own for the field's response): 2.9 min on 16 vCPUs (AMD EPYC).", "pydefect, finite-size charge corrections, 24 runs: 2 to 4 s each on 4 vCPUs, summing to 53 s.", "Its runs, timed or not, include those on the perfect crystal, and the semilocal search for the defect's structures."]}}